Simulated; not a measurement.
{"material": "amorphous Zr₀.₉Ti₀.₁O₂ on Si", "family": "amorphous insulators on silicon, germanium and other cubic channels", "design": {"channel": "Si", "host": "Zr", "guest": "Ti", "share": 0.1, "nitrogen": 0}, "what": "one periodic stack of amorphous Zr₀.₉Ti₀.₁O₂ and Si(001), with two interfaces", "formula": "Ti4Zr33O90Si88", "method": "A stack is periodic, with two abrupt interfaces on Si(001), and has no native oxide, interlayer, hydrogen or fixed charge. The insulator has just enough extra anions to take the electrons of the faces' cut bonds. The insulator was melted and quenched between the faces by the learned potential PET-MAD, with every mass set to 25 u, under restraints that keep the channel whole, its back bonds free of anions, the anions apart and the film unpolarised. Then r²SCAN relaxed it for up to about eight steps at one k-point, with the channel's inner planes held, and lined up the two sides by the potentials at their atoms. The insulator's edges are medians over 6 cells of the glass alone, which PET-MAD quenched and r²SCAN relaxed. They are from PBE0 with 1/ε∞ of exact exchange, in one snapshot of PET-MAD's zero-point and 300 K vibrations. The channel's edges are HSE06's at r²SCAN's lattice, with the valence edge raised as spin–orbit coupling raises r²SCAN's. The code is our DFT code, but for the channel's lattice and spin–orbit shift and the glass's ε∞, which are VASP's.", "check_against_measurements": {"summary": "This method failed its check, against internal photoemission from one group on 12 channels and photoemission from seven groups on silicon. Between channels, a change in the insulator's conduction edge over the channel's valence edge was 0.68 eV off (root mean square), where 0.5 was allowed and predicting no change gives 0.70. A change of insulator was 0.69 eV off for electrons, against 0.64, and 0.87 for holes, against 0.92. Without silica, both were about twice as far off as predicting no change. Against internal photoemission, the conduction edges of insulators other than silica lay 0.5 eV too low on silicon, on average, and 0.5 eV too high on germanium. Barriers for holes were 0.7 eV too high on average, and Al₂O₃'s and HfO₂'s on silicon 0.9 to 2.3 eV too high. Nine of the alloy channels weren't compared, SiGe among them. The channel's gap, which the barrier for electrons subtracts, is unchecked, as are the density, the permittivity and the bonds.", "properties": {}}, "caveats": ["The potential feels no long-range field, and it sets where the ions near the interface end up, and so the interface's dipole. Melting eight pairs again in r²SCAN moved their mean barriers by up to 0.7 eV, and the standard errors leave that out.", "A stack has a gap if r²SCAN gives it over 0.3 eV at its one k-point. The others are averaged in, and the mean is unsound if they are the majority.", "By our own rule, a cell is partly crystallised if its cations' strongest Bragg peak is over half a perfect crystal's. Glassy ones have 0.15 to 0.4 of it, and some lie between.", "The hybrid's gaps of these glasses can miss those of real films by about 2 eV either way. Silica's is 9.9 eV against a measured 8.9 (Afanas'ev and Stesmans, 2000)."], "why_null": "On silicon, melts by this potential put the conduction edges of Al₂O₃, AlN and ZrO₂ 0.9 to 1.7 eV below those from internal photoemission, so such melts' barriers are left null where the cations are mostly Al or mostly Zr.", "against_photoemission": "This very pair wasn't compared. In the check's ZrO₂ on Si, the insulator's conduction edge over the channel's valence edge is 0.57 eV below the median of 3 series of measurements (whose values span 1.0 eV), and the barrier for holes is 0.30 eV above the median of 3 series of measurements (whose values span 0.6 eV). This design may miss by another amount.", "this_stack": {"electron_barrier_ev": null, "hole_barrier_ev": null, "r2scan_gap_at_one_k_point_ev": 0.946}, "mean_of_all_stacks": {"electron_barrier_ev": null, "hole_barrier_ev": null, "percent_with_a_gap": 100.0}, "partly_crystallised": false, "strongest_bragg_peak_of_the_cations": 0.353, "mean_atom_of_the_channel_faces": {"bonds_to_insulator_anions": 2.0, "bonds_to_insulator_cations": 0.0, "bonds_along_the_face": 0.0, "share_with_under_four_bonds": 0.0}, "largest_force_left_ev_angstrom": 0.108, "quench_ps": 13.8, "structure_from_learned_potential": {"lattice_angstrom": [[10.88, 0.0, 0.0], [0.0, 10.88, 0.0], [0.0, 0.0, 30.244]], "sites_fractional": [["Si", 0.9785, 0.9864, 0.4508], ["Si", 0.2666, 0.2714, 0.4458], ["Si", 0.9666, 0.4851, 0.4569], ["Si", 0.2719, 0.7594, 0.4476], ["Si", 0.4583, 0.9912, 0.4518], ["Si", 0.7744, 0.2593, 0.4447], ["Si", 0.4767, 0.4797, 0.4538], ["Si", 0.7816, 0.7795, 0.4435], ["Si", 0.1182, 0.3856, 0.4089], ["Si", 0.3714, 0.1302, 0.4013], ["Si", 0.1228, 0.8723, 0.4074], ["Si", 0.3782, 0.618, 0.4042], ["Si", 0.6227, 0.3748, 0.4077], ["Si", 0.8816, 0.1225, 0.401], ["Si", 0.6218, 0.8879, 0.4087], ["Si", 0.8849, 0.6296, 0.4036], ["Si", 0.0065, 0.2538, 0.36], ["Si", 0.2448, 0.9986, 0.3602], ["Si", 0.0056, 0.7517, 0.3588], ["Si", 0.2472, 0.4994, 0.3604], ["Si", 0.5033, 0.2528, 0.3595], ["Si", 0.7475, 0.0008, 0.3596], ["Si", 0.5042, 0.7517, 0.3616], ["Si", 0.7488, 0.5023, 0.3615], ["Si", 0.125, 0.125, 0.3148], ["Si", 0.375, 0.375, 0.3148], ["Si", 0.125, 0.625, 0.3148], ["Si", 0.375, 0.875, 0.3148], ["Si", 0.625, 0.125, 0.3148], ["Si", 0.875, 0.375, 0.3148], ["Si", 0.625, 0.625, 0.3148], ["Si", 0.875, 0.875, 0.3148], ["Si", 0.0, 0.0, 0.2698], ["Si", 0.25, 0.25, 0.2698], ["Si", 0.0, 0.5, 0.2698], ["Si", 0.25, 0.75, 0.2698], ["Si", 0.5, 0.0, 0.2698], ["Si", 0.75, 0.25, 0.2698], ["Si", 0.5, 0.5, 0.2698], ["Si", 0.75, 0.75, 0.2698], ["Si", 0.125, 0.375, 0.2248], ["Si", 0.375, 0.125, 0.2248], ["Si", 0.125, 0.875, 0.2248], ["Si", 0.375, 0.625, 0.2248], ["Si", 0.625, 0.375, 0.2248], ["Si", 0.875, 0.125, 0.2248], ["Si", 0.625, 0.875, 0.2248], ["Si", 0.875, 0.625, 0.2248], ["Si", 0.0, 0.25, 0.1799], ["Si", 0.25, 0.0, 0.1799], ["Si", 0.0, 0.75, 0.1799], ["Si", 0.25, 0.5, 0.1799], ["Si", 0.5, 0.25, 0.1799], ["Si", 0.75, 0.0, 0.1799], ["Si", 0.5, 0.75, 0.1799], ["Si", 0.75, 0.5, 0.1799], ["Si", 0.125, 0.125, 0.1349], ["Si", 0.375, 0.375, 0.1349], ["Si", 0.125, 0.625, 0.1349], ["Si", 0.375, 0.875, 0.1349], ["Si", 0.625, 0.125, 0.1349], ["Si", 0.875, 0.375, 0.1349], ["Si", 0.625, 0.625, 0.1349], ["Si", 0.875, 0.875, 0.1349], ["Si", 0.9985, 0.0016, 0.0889], ["Si", 0.2465, 0.253, 0.0897], ["Si", 0.0009, 0.4991, 0.0872], ["Si", 0.2515, 0.7473, 0.088], ["Si", 0.5023, 0.9981, 0.0877], ["Si", 0.7502, 0.2486, 0.0868], ["Si", 0.5005, 0.4998, 0.0898], ["Si", 0.7499, 0.7487, 0.0889], ["Si", 0.1286, 0.3769, 0.0402], ["Si", 0.3684, 0.1242, 0.0458], ["Si", 0.1223, 0.8722, 0.0445], ["Si", 0.3785, 0.62, 0.0421], ["Si", 0.6233, 0.3789, 0.0429], ["Si", 0.8754, 0.1228, 0.0397], ["Si", 0.6294, 0.8722, 0.041], ["Si", 0.8719, 0.6219, 0.0424], ["Si", 0.0209, 0.2331, 0.995], ["Si", 0.2224, 0.0207, 0.0004], ["Si", 0.9886, 0.7572, 0.9983], ["Si", 0.2812, 0.4752, 0.9934], ["Si", 0.4785, 0.2636, 0.0024], ["Si", 0.7834, 0.9645, 0.9942], ["Si", 0.5184, 0.728, 0.9968], ["Si", 0.7255, 0.5227, 0.9946], ["O", 0.2191, 0.1619, 0.6818], ["Zr", 0.7119, 0.7822, 0.7581], ["O", 0.0778, 0.6126, 0.6974], ["O", 0.2218, 0.8336, 0.7738], ["Ti", 0.9164, 0.7253, 0.8309], ["O", 0.3884, 0.3744, 0.5828], ["O", 0.9697, 0.1937, 0.6982], ["O", 0.3246, 0.7582, 0.6781], ["O", 0.89, 0.8856, 0.6231], ["O", 0.988, 0.5162, 0.5084], ["O", 0.9619, 0.4389, 0.7526], ["O", 0.2161, 0.1144, 0.7666], ["O", 0.7852, 0.4212, 0.5647], ["Zr", 0.2626, 0.9174, 0.6531], ["Zr", 0.1356, 0.6709, 0.7635], ["O", 0.5143, 0.5537, 0.4985], ["Zr", 0.9803, 0.7872, 0.6811], ["O", 0.4891, 0.243, 0.8767], ["Zr", 0.392, 0.8018, 0.7422], ["Zr", 0.8016, 0.4293, 0.79], ["O", 0.9855, 0.7779, 0.7458], ["Zr", 0.7561, 0.1542, 0.7262], ["O", 0.5648, 0.3218, 0.5193], ["O", 0.0584, 0.686, 0.9589], ["O", 0.9202, 0.2975, 0.6207], ["O", 0.5338, 0.1338, 0.5713], ["O", 0.9908, 0.284, 0.9454], ["Zr", 0.351, 0.8699, 0.9096], ["O", 0.7485, 0.1849, 0.4895], ["O", 0.6327, 0.6208, 0.5984], ["Ti", 0.0915, 0.0911, 0.7232], ["Zr", 0.852, 0.015, 0.8157], ["Zr", 0.7219, 0.7963, 0.6242], ["O", 0.8014, 0.6299, 0.7869], ["O", 0.7342, 0.6819, 0.4795], ["O", 0.2384, 0.7031, 0.4953], ["O", 0.5097, 0.9687, 0.8932], ["O", 0.6662, 0.4209, 0.8466], ["O", 0.4332, 0.2457, 0.6646], ["Zr", 0.277, 0.2826, 0.6346], ["Zr", 0.0401, 0.2762, 0.882], ["O", 0.8892, 0.8618, 0.9817], ["Zr", 0.6268, 0.6715, 0.5308], ["O", 0.3793, 0.4375, 0.843], ["O", 0.0462, 0.0495, 0.5851], ["O", 0.5456, 0.1878, 0.9642], ["Zr", 0.1101, 0.6189, 0.8991], ["O", 0.0018, 0.8833, 0.8347], ["Ti", 0.7733, 0.3961, 0.8922], ["O", 0.7798, 0.8397, 0.8192], ["O", 0.2376, 0.7402, 0.8863], ["O", 0.9976, 0.0315, 0.7667], ["O", 0.3793, 0.3596, 0.9754], ["O", 0.9025, 0.3971, 0.8512], ["O", 0.921, 0.665, 0.8837], ["O", 0.2591, 0.1791, 0.5767], ["O", 0.6471, 0.2823, 0.6177], ["Zr", 0.9084, 0.9244, 0.5518], ["O", 0.4668, 0.1562, 0.7915], ["O", 0.1275, 0.771, 0.6323], ["O", 0.8669, 0.3738, 0.4551], ["Zr", 0.5689, 0.1195, 0.643], ["O", 0.9013, 0.5256, 0.6392], ["O", 0.7957, 0.237, 0.7825], ["O", 0.7875, 0.3532, 0.6954], ["O", 0.7656, 0.982, 0.7528], ["Zr", 0.4112, 0.2424, 0.5324], ["O", 0.364, 0.9703, 0.713], ["Zr", 0.1464, 0.9948, 0.8169], ["Zr", 0.5039, 0.0073, 0.8275], ["Zr", 0.7068, 0.2471, 0.5512], ["Zr", 0.5075, 0.3354, 0.8175], ["O", 0.8117, 0.0934, 0.5724], ["O", 0.7844, 0.7645, 0.689], ["O", 0.3149, 0.9667, 0.8448], ["O", 0.7673, 0.2387, 0.9017], ["O", 0.2382, 0.1994, 0.4928], ["O", 0.1386, 0.4378, 0.8778], ["Zr", 0.9738, 0.4472, 0.5728], ["Zr", 0.626, 0.1189, 0.9112], ["O", 0.6819, 0.0645, 0.8427], ["O", 0.1226, 0.1251, 0.986], ["O", 0.0341, 0.8052, 0.541], ["O", 0.0204, 0.043, 0.4991], ["O", 0.7706, 0.4723, 0.9469], ["O", 0.2161, 0.2195, 0.8877], ["Zr", 0.9173, 0.1183, 0.6297], ["O", 0.0837, 0.9564, 0.6832], ["O", 0.8699, 0.8871, 0.4694], ["O", 0.1356, 0.4013, 0.6502], ["O", 0.5178, 0.8096, 0.5339], ["O", 0.0421, 0.2898, 0.5449], ["O", 0.3209, 0.6172, 0.7493], ["O", 0.3421, 0.6417, 0.597], ["O", 0.3736, 0.3676, 0.4679], ["Zr", 0.317, 0.3628, 0.8981], ["O", 0.2496, 0.5146, 0.9425], ["O", 0.2681, 0.9689, 0.953], ["O", 0.0091, 0.1194, 0.8453], ["O", 0.117, 0.5679, 0.5856], ["O", 0.3685, 0.8728, 0.454], ["O", 0.6221, 0.6266, 0.9821], ["O", 0.4503, 0.0511, 0.5019], ["Zr", 0.4641, 0.5201, 0.6131], ["O", 0.5815, 0.4987, 0.6684], ["Zr", 0.3833, 0.1682, 0.7292], ["Zr", 0.4763, 0.5076, 0.7264], ["Zr", 0.4559, 0.9541, 0.5665], ["O", 0.3973, 0.3494, 0.7499], ["O", 0.6005, 0.924, 0.6169], ["Zr", 0.7363, 0.4326, 0.6383], ["O", 0.7567, 0.0885, 0.6608], ["O", 0.7327, 0.0098, 0.9472], ["O", 0.3526, 0.4861, 0.6656], ["O", 0.5352, 0.8733, 0.783], ["O", 0.0698, 0.637, 0.8216], ["O", 0.4518, 0.7738, 0.9522], ["O", 0.2846, 0.8871, 0.5778], ["Ti", 0.1172, 0.1502, 0.5402], ["Zr", 0.2024, 0.5948, 0.648], ["O", 0.5557, 0.6902, 0.7332], ["Zr", 0.1897, 0.7311, 0.558], ["Zr", 0.974, 0.4, 0.6899], ["O", 0.7666, 0.7982, 0.5582], ["O", 0.5761, 0.1377, 0.7126], ["O", 0.6141, 0.4387, 0.7658], ["O", 0.4016, 0.0229, 0.6294]]}, "structure_after_r2scan": {"lattice_angstrom": [[10.88, 0.0, 0.0], [0.0, 10.88, 0.0], [0.0, 0.0, 30.244]], "sites_fractional": [["Si", 0.9776, 0.9866, 0.4512], ["Si", 0.2658, 0.2725, 0.4462], ["Si", 0.9652, 0.4842, 0.4574], ["Si", 0.2697, 0.7616, 0.4486], ["Si", 0.4565, 0.9909, 0.4531], ["Si", 0.7729, 0.2604, 0.4459], ["Si", 0.4764, 0.4805, 0.4547], ["Si", 0.7803, 0.78, 0.4452], ["Si", 0.1163, 0.386, 0.4097], ["Si", 0.371, 0.1304, 0.4024], ["Si", 0.1217, 0.8729, 0.408], ["Si", 0.3769, 0.6199, 0.4055], ["Si", 0.6217, 0.3753, 0.4088], ["Si", 0.8803, 0.1241, 0.402], ["Si", 0.6199, 0.8873, 0.4102], ["Si", 0.8828, 0.63, 0.4046], ["Si", 0.0059, 0.2534, 0.3601], ["Si", 0.2449, 0.9987, 0.3603], ["Si", 0.0045, 0.7509, 0.3591], ["Si", 0.2473, 0.5, 0.3608], ["Si", 0.5031, 0.2529, 0.3598], ["Si", 0.7471, 0.0001, 0.3602], ["Si", 0.5035, 0.7516, 0.3619], ["Si", 0.7483, 0.5017, 0.3618], ["Si", 0.125, 0.125, 0.3148], ["Si", 0.375, 0.375, 0.3148], ["Si", 0.125, 0.625, 0.3148], ["Si", 0.375, 0.875, 0.3148], ["Si", 0.625, 0.125, 0.3148], ["Si", 0.875, 0.375, 0.3148], ["Si", 0.625, 0.625, 0.3148], ["Si", 0.875, 0.875, 0.3148], ["Si", 0.0, 0.0, 0.2698], ["Si", 0.25, 0.25, 0.2698], ["Si", 0.0, 0.5, 0.2698], ["Si", 0.25, 0.75, 0.2698], ["Si", 0.5, 0.0, 0.2698], ["Si", 0.75, 0.25, 0.2698], ["Si", 0.5, 0.5, 0.2698], ["Si", 0.75, 0.75, 0.2698], ["Si", 0.125, 0.375, 0.2248], ["Si", 0.375, 0.125, 0.2248], ["Si", 0.125, 0.875, 0.2248], ["Si", 0.375, 0.625, 0.2248], ["Si", 0.625, 0.375, 0.2248], ["Si", 0.875, 0.125, 0.2248], ["Si", 0.625, 0.875, 0.2248], ["Si", 0.875, 0.625, 0.2248], ["Si", 0.0, 0.25, 0.1799], ["Si", 0.25, 0.0, 0.1799], ["Si", 0.0, 0.75, 0.1799], ["Si", 0.25, 0.5, 0.1799], ["Si", 0.5, 0.25, 0.1799], ["Si", 0.75, 0.0, 0.1799], ["Si", 0.5, 0.75, 0.1799], ["Si", 0.75, 0.5, 0.1799], ["Si", 0.125, 0.125, 0.1349], ["Si", 0.375, 0.375, 0.1349], ["Si", 0.125, 0.625, 0.1349], ["Si", 0.375, 0.875, 0.1349], ["Si", 0.625, 0.125, 0.1349], ["Si", 0.875, 0.375, 0.1349], ["Si", 0.625, 0.625, 0.1349], ["Si", 0.875, 0.875, 0.1349], ["Si", 0.999, 0.0012, 0.0895], ["Si", 0.2472, 0.2522, 0.0902], ["Si", 0.0009, 0.499, 0.088], ["Si", 0.2515, 0.7471, 0.0889], ["Si", 0.5028, 0.9978, 0.0887], ["Si", 0.7504, 0.2484, 0.0877], ["Si", 0.5005, 0.4998, 0.0904], ["Si", 0.7498, 0.748, 0.0894], ["Si", 0.1279, 0.3767, 0.0413], ["Si", 0.3698, 0.1228, 0.0469], ["Si", 0.1226, 0.8704, 0.0456], ["Si", 0.3772, 0.6205, 0.0433], ["Si", 0.6241, 0.3782, 0.0441], ["Si", 0.8747, 0.1229, 0.041], ["Si", 0.6282, 0.8722, 0.0422], ["Si", 0.8716, 0.6203, 0.0433], ["Si", 0.0218, 0.2311, 0.9974], ["Si", 0.2231, 0.0195, 0.0031], ["Si", 0.987, 0.7569, 0.0004], ["Si", 0.2805, 0.4746, 0.9961], ["Si", 0.4789, 0.2637, 0.0046], ["Si", 0.7826, 0.9645, 0.9972], ["Si", 0.5187, 0.7269, 0.9991], ["Si", 0.725, 0.5214, 0.9967], ["O", 0.2174, 0.1688, 0.6853], ["Zr", 0.7116, 0.78, 0.7591], ["O", 0.0797, 0.6082, 0.6996], ["O", 0.2236, 0.8298, 0.7763], ["Ti", 0.9166, 0.725, 0.8315], ["O", 0.3853, 0.372, 0.5842], ["O", 0.9662, 0.1901, 0.699], ["O", 0.3271, 0.7542, 0.6794], ["O", 0.8891, 0.8894, 0.6257], ["O", 0.9912, 0.5171, 0.5092], ["O", 0.9604, 0.4358, 0.7539], ["O", 0.2159, 0.1108, 0.7682], ["O", 0.7853, 0.422, 0.5657], ["Zr", 0.2648, 0.911, 0.6539], ["Zr", 0.1379, 0.6671, 0.7652], ["O", 0.514, 0.5543, 0.4999], ["Zr", 0.9809, 0.7854, 0.6824], ["O", 0.4876, 0.2428, 0.8781], ["Zr", 0.3926, 0.7999, 0.7436], ["Zr", 0.801, 0.4277, 0.7914], ["O", 0.9881, 0.7758, 0.7471], ["Zr", 0.7554, 0.1542, 0.727], ["O", 0.5629, 0.3248, 0.5209], ["O", 0.0553, 0.6847, 0.9606], ["O", 0.9167, 0.3007, 0.6224], ["O", 0.5314, 0.1371, 0.5731], ["O", 0.9909, 0.2812, 0.9474], ["Zr", 0.3515, 0.8692, 0.9119], ["O", 0.7454, 0.1836, 0.4907], ["O", 0.6336, 0.6183, 0.6002], ["Ti", 0.0914, 0.0899, 0.724], ["Zr", 0.8521, 0.014, 0.8168], ["Zr", 0.7221, 0.7995, 0.6257], ["O", 0.8, 0.6283, 0.7886], ["O", 0.7395, 0.6833, 0.4829], ["O", 0.2322, 0.7025, 0.496], ["O", 0.5082, 0.9703, 0.895], ["O", 0.6638, 0.4197, 0.8484], ["O", 0.4321, 0.2451, 0.6662], ["Zr", 0.2762, 0.2804, 0.6353], ["Zr", 0.0398, 0.2737, 0.8841], ["O", 0.888, 0.8622, 0.9842], ["Zr", 0.6274, 0.6708, 0.5322], ["O", 0.3777, 0.437, 0.8449], ["O", 0.0433, 0.0514, 0.5859], ["O", 0.5474, 0.192, 0.9656], ["Zr", 0.1087, 0.618, 0.901], ["O", 0.0007, 0.8824, 0.836], ["Ti", 0.7714, 0.3949, 0.8936], ["O", 0.7799, 0.8387, 0.8198], ["O", 0.2357, 0.7395, 0.8894], ["O", 0.9974, 0.0306, 0.7678], ["O", 0.3786, 0.3597, 0.9784], ["O", 0.9011, 0.3969, 0.853], ["O", 0.9203, 0.6673, 0.8846], ["O", 0.2592, 0.174, 0.5776], ["O", 0.647, 0.2854, 0.6187], ["Zr", 0.9068, 0.9254, 0.5512], ["O", 0.4651, 0.1549, 0.7932], ["O", 0.127, 0.7672, 0.6347], ["O", 0.8628, 0.3745, 0.4605], ["Zr", 0.5688, 0.1217, 0.6435], ["O", 0.9019, 0.5283, 0.6407], ["O", 0.7935, 0.2363, 0.784], ["O", 0.7865, 0.3569, 0.6963], ["O", 0.7644, 0.9834, 0.7543], ["Zr", 0.4091, 0.2436, 0.5324], ["O", 0.3634, 0.9674, 0.7146], ["Zr", 0.1473, 0.9926, 0.8179], ["Zr", 0.5037, 0.0064, 0.829], ["Zr", 0.7046, 0.2488, 0.5513], ["Zr", 0.5044, 0.3352, 0.8188], ["O", 0.808, 0.0941, 0.5737], ["O", 0.7849, 0.766, 0.6912], ["O", 0.3136, 0.966, 0.8467], ["O", 0.7681, 0.2375, 0.9034], ["O", 0.2372, 0.2011, 0.4938], ["O", 0.1376, 0.4355, 0.8805], ["Zr", 0.974, 0.4472, 0.5723], ["Zr", 0.6257, 0.118, 0.9132], ["O", 0.6819, 0.0609, 0.8447], ["O", 0.123, 0.1231, 0.9887], ["O", 0.0333, 0.806, 0.5459], ["O", 0.0195, 0.042, 0.5003], ["O", 0.7703, 0.4703, 0.9488], ["O", 0.2149, 0.2183, 0.8917], ["Zr", 0.9135, 0.12, 0.6295], ["O", 0.09, 0.9522, 0.686], ["O", 0.8694, 0.8877, 0.4715], ["O", 0.1345, 0.3988, 0.6508], ["O", 0.5184, 0.8089, 0.5379], ["O", 0.0434, 0.2887, 0.547], ["O", 0.3227, 0.6151, 0.7513], ["O", 0.3405, 0.6383, 0.5985], ["O", 0.373, 0.3685, 0.4697], ["Zr", 0.3162, 0.3625, 0.9004], ["O", 0.2484, 0.5139, 0.945], ["O", 0.2702, 0.9672, 0.9558], ["O", 0.0107, 0.1166, 0.8471], ["O", 0.1163, 0.5665, 0.5869], ["O", 0.364, 0.8748, 0.4599], ["O", 0.6218, 0.6252, 0.9844], ["O", 0.4531, 0.0528, 0.5036], ["Zr", 0.4639, 0.5178, 0.6139], ["O", 0.5806, 0.4972, 0.6698], ["Zr", 0.383, 0.1674, 0.7304], ["Zr", 0.4768, 0.5057, 0.7273], ["Zr", 0.4542, 0.9561, 0.5676], ["O", 0.3969, 0.3477, 0.7519], ["O", 0.6001, 0.927, 0.6186], ["Zr", 0.7368, 0.4369, 0.6381], ["O", 0.7545, 0.0904, 0.662], ["O", 0.73, 0.0111, 0.9504], ["O", 0.3513, 0.483, 0.6665], ["O", 0.5336, 0.8703, 0.7855], ["O", 0.0703, 0.635, 0.8233], ["O", 0.452, 0.7728, 0.9542], ["O", 0.2855, 0.8816, 0.5807], ["Ti", 0.118, 0.149, 0.5408], ["Zr", 0.2008, 0.5909, 0.649], ["O", 0.556, 0.6877, 0.735], ["Zr", 0.1897, 0.7273, 0.5588], ["Zr", 0.972, 0.3993, 0.6905], ["O", 0.767, 0.7989, 0.5607], ["O", 0.5752, 0.1368, 0.714], ["O", 0.6128, 0.4384, 0.7679], ["O", 0.4011, 0.0228, 0.6313]]}, "definitions": "The barrier for holes is the channel's valence edge less the insulator's, and that for electrons is the insulator's conduction edge less the channel's. By our own rule, the glass's valence edge passes over one filled level for every 20 anions, which in oxides usually puts it 0.2 to 0.7 eV under the highest, and with nitrogen can put it further. Its conduction edge passes over up to as many empty levels that are spread over fewer than ten atoms.", "run_times": ["r²SCAN and HSE06 on the channel's crystal in our DFT code (8 atoms): 26 s on 16 vCPUs (Intel Xeon).", "melt, quench and vibrations of the glass with PET-MAD, 6 runs (99 atoms): 1,673 to 2,534 s each on 4 vCPUs (AMD EPYC, Intel Xeon).", "r²SCAN relaxation of the glass in our DFT code, 6 runs (99 atoms): 88 to 442 s each on 16 vCPUs (AMD EPYC, Intel Xeon).", "levels of the glass in our DFT code, once with HSE06 and twice with dielectric-dependent PBE0, 6 runs (99 atoms): 208 to 513 s each on 16 vCPUs (AMD EPYC, Intel Xeon).", "melt and quench of the insulator on the channel with PET-MAD, 10 runs (215 atoms): 408 to 1,411 s each on 16 vCPUs (AMD EPYC, Intel Xeon).", "r²SCAN relaxation of the stack in our DFT code, 10 runs (215 atoms): 114 to 451 s each on 16 vCPUs (AMD EPYC, Intel Xeon)."]}